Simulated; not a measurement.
{"formula": "ZnBeTe2", "space_group": "Pmn2_1", "property": "doping limits", "method": {"name": "r²SCAN+rVV10 supercells of the charged native defects, at one k-point, corrected for their size, and set against HSE06's band edges", "program": "VASP 6.6.1, with our DFT code for the band edges and the permittivity, and pydefect 0.10.1 for the correction", "known_error": "Where two crystals' limits differed by 0.75 eV or more, the one with the lower value had reached the higher measured carrier density in 26 of 26 p-type pairs, mostly against three oxides, and 36 of 47 n-type ones, and in wide gaps the limits can be too hopeful by 0.7 eV or more."}, "notes": ["The limits are from vacancies of Zn, Be and Te; interstitial Zn, Be and Te; the antisites Te on Zn, Te on Be, Zn on Te and Be on Te. Net charges are in brackets, with any spin. With its electrons paired, each is taken at its usual charges, or, if it has none, at growing charges of both signs, up to one that is too great for it, and beyond 4 only as far as its ions' full charges lead. Unpaired electrons are tried where one of those states has a level for them. A listed state needn't be the defect's stable one anywhere in the gap, and at a high charge may include carriers that the host traps beside it. The supercell has 48 atoms, and its images lie 9.9 Å apart. There, at one mean-value k-point, away from Γ, VASP relaxed 70 defect structures with PBEsol, and then, with r²SCAN+rVV10, each defect's best at each charge that it held. A relaxation stops, often at its first step in the second functional, once it is predicted to gain under 4 meV more in the first or 8 meV in the second, and that gain is counted. One that runs out of steps may have up to 50 meV left. The size correction (after Kumagai and Oba) uses a static permittivity of 9.0 to 9.3 by axis.", "A limit is the Fermi level at which the first of these native defects costs nothing, and says nothing of whether a dopant dissolves or is shallow.", "The remaining notes are on the crystal's structure and ground state.", "The gap in r²SCAN+rVV10 is typically 20 to 30% too narrow, by our tests.", "With spin–orbit coupling a gap in r²SCAN+rVV10 is usually too narrow, so it needn't be nearer the real one than the gap without."], "caution": "Some of these results are doubtful; see the notes after them.", "values": {"host_band_gap_eV": 2.57, "p_type_limit_above_valence_band_eV": -0.93, "n_type_limit_below_conduction_band_eV": 0.97, "growth_for_these_limits": "the best for each doping"}, "structure": {"cell": {"a": 4.121, "b": 7.19, "c": 6.796}, "sites": [["Zn", "2a", 0, 0.0901, 0], ["Be", "2a", 0, 0.4222, 0.4972], ["Te", "2a", 0, 0.1013, 0.3837], ["Te", "2a", 0, 0.4316, 0.8623]], "relaxed_in": "r²SCAN+rVV10", "starting_structure": "a calculated one from the Alexandria database"}, "ground_state": {"method": "r²SCAN+rVV10", "program": "our DFT code", "energy_above_hull_meV_per_atom": 24, "magnetic_order": "none"}, "notes_on_the_results": {"notes": ["Aligned by the mean electrostatic potential, HSE06's valence-band top lies 0.27 eV below r²SCAN+rVV10's, and its conduction-band bottom 0.21 eV above r²SCAN+rVV10's, whose gap is 2.10 eV with the supercell's settings. These values leave out spin–orbit coupling, which narrows the ground state's gap by 0.25 eV. The chemical potentials are bounded by the crystal's competing phases, calculated in our DFT code with r²SCAN+rVV10 at 0 K. Any lower form of its own formula is ignored. These energies put the crystal 24 meV per atom above its competing phases of other formulas, which is within the functional's error, so it is taken as level with them, which narrows the chemical potentials' range or fixes them.", "p-type limit: −0.93 eV, counted from the valence-band top into the gap, and so inside the band. Only with the Fermi level there would interstitial Be (2+) and Te on Zn (2+) cost nothing. This is with chemical potentials, counted from the elements at 0 K, of −0.95 eV for Zn, −0.81 eV for Be and −0.12 eV for Te, in equilibrium with solid BeTe from the Materials Project and solid ZnTe from the Materials Project.", "In that growth, with the Fermi level at the valence-band top, the formation energies, in the order in which the donors would pin it, are 1.85 eV for interstitial Be (2+), 1.85 eV for Te on Zn (2+), 2.06 eV for interstitial Zn (2+), 2.10 eV for Te on Be (2+), 2.27 eV for the Te vacancy (2+), 5.33 eV for Be on Te (4+), 3.49 eV for Zn on Te (2+), 5.34 eV for Be on Te (3+, spin 1/2), 1.97 eV for Te on Zn (+, spin 1/2), 2.02 eV for Te on Be (+, spin 1/2), 4.56 eV for Be on Te (2+), 2.38 eV for interstitial Zn (+, spin 1/2), 2.90 eV for interstitial Be (+, spin 1/2), 3.05 eV for the Te vacancy (+, spin 1/2), 3.86 eV for Zn on Te (+, spin 1/2) and 5.05 eV for Be on Te (+, spin 1/2). Where a defect costs more at a greater charge, by these energies it never takes that charge with the Fermi level in the gap. Interstitial Be (2+) has 3 Te at 2.37 to 2.39 Å, 2 Be at 2.61 Å and 1 Zn at 2.68 Å.", "n-type limit: 0.97 eV, counted from the conduction-band bottom into the gap. With the Fermi level there, the Be vacancy (2−) costs nothing. This is with chemical potentials, counted from the elements at 0 K, of −0.15 eV for Zn, 0.00 eV for Be and −0.92 eV for Te, in equilibrium with elemental Be, solid BeTe from the Materials Project and solid ZnTe from the Materials Project.", "In that growth, with the Fermi level at the conduction-band bottom, the formation energies, in the order in which the acceptors would pin it, are −1.93 eV for the Be vacancy (2−), −1.86 eV for the Zn vacancy (2−), 0.18 eV for the Te vacancy (3−, spin 1/2), 0.22 eV for the Te vacancy (2−), 0.23 eV for the Be vacancy (−, spin 1/2), 0.33 eV for the Zn vacancy (−, spin 1/2), 1.13 eV for Zn on Te (3−, spin 1/2), 1.30 eV for Be on Te (3−, spin 1/2), 1.80 eV for Be on Te (4−), 0.91 eV for Zn on Te (2−), 2.07 eV for Zn on Te (4−), 1.33 eV for Be on Te (2−), 2.59 eV for interstitial Te (2−), 1.35 eV for the Te vacancy (−, spin 1/2), 1.59 eV for Zn on Te (−, spin 1/2), 2.23 eV for Be on Te (−, spin 1/2) and 3.12 eV for interstitial Te (−, spin 1/2). Where a defect costs more at a greater charge, by these energies it never takes that charge with the Fermi level in the gap. Around the Be vacancy (2−), its 4 nearest Te (at first 2.43 to 2.49 Å away) move about 0.05 Å inwards.", "HSE06 often falls short in a gap this wide. DD-RSH-CAM, a hybrid whose exact exchange follows the crystal's screening in r²SCAN, puts the band edges 2.9 eV apart, by our DFT code and without spin–orbit coupling. With its edges in place of HSE06's, the same defects would give a p-type limit of −0.82 eV and an n-type limit of 1.16 eV. In our tests on four oxides and nitrides, published n-type limits lay within about 0.2 eV of DD-RSH-CAM's, and three p-type ones between the two hybrids'.", "Te on Zn (4+), Te on Zn (3+), Te on Be (4+), Te on Be (3+), Zn on Te (4+) and Zn on Te (3+) are left out, since each doesn't hold that charge here, and takes electrons from the valence band or from distant atoms. Whether a defect holds a charge was tested only in PBEsol or r²SCAN, so a state that is left out might be held with the Fermi level between r²SCAN's band edge and HSE06's. The p-type limit lies beyond r²SCAN's own band edge, so such a state could pin the Fermi level sooner. A hole or an electron in a wide orbital that is made of a band's own states is taken to move with that band's edge from r²SCAN to HSE06. The formation energies above include that change, which is 0.27 eV for the Zn vacancy (−, spin 1/2), 0.27 eV for the Be vacancy (−, spin 1/2) and 0.42 eV for Zn on Te (4−). Far inside a band, a charge state that wasn't calculated can form first. So may one that the defect doesn't hold at the band's edge. Such a limit can therefore be too hopeful, by up to about 1 eV."]}, "run_times": {"this_property": ["Our DFT code, r²SCAN single point, 2 runs (8 atoms): 4 s (54 k-points) and 10 s (180 k-points) on 4 vCPUs (AMD EPYC).", "Our DFT code, r²SCAN single point with band energies, 4 runs (8 atoms, 54 k-points): from 6 s (bands at 7 k-points) to 14 s (bands at 78 k-points) on 4 vCPUs (AMD EPYC), summing to 34 s.", "Our DFT code, HSE06 single point with band energies (8 atoms, 54 k-points, bands at 3 k-points): 48 s on 16 vCPUs (AMD EPYC).", "Our DFT code, r²SCAN single point with band energies (8 atoms, 108 k-points, bands at 4 k-points): 16 s on 4 vCPUs (AMD EPYC).", "Our DFT code, r²SCAN DFPT Γ-point phonons, permittivity and Born charges with their ground state (8 atoms, 72 k-points, further k-points of its own for the field's response): 38 s on 16 vCPUs (AMD EPYC).", "pydefect, finite-size charge corrections, 103 runs: 2 to 3 s each on 4 vCPUs, summing to 3.5 min.", "Our DFT code, r²SCAN DFPT permittivity and Born charges with their ground state (8 atoms, 72 k-points, further k-points of its own for the field's response): 33 s on 16 vCPUs (AMD EPYC).", "Our DFT code, RPA@r²SCAN dielectric matrix at one q-point with its ground state (8 atoms, 2 k-points, 840 empty bands, 150 eV screening cutoff): 15 s on 16 vCPUs (AMD EPYC).", "Our DFT code, DD-RSH-CAM single point (8 atoms, 54 k-points): 39 s on 16 vCPUs (AMD EPYC).", "Our DFT code, DD-RSH-CAM's screened stand-in single point with band energies (8 atoms, 54 k-points, bands at 3 k-points): 54 s on 16 vCPUs (AMD EPYC).", "Its runs, timed or not, include those on the perfect crystal, and any on an element, but not those behind its hull of competing phases."]}}